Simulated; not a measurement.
{"formula": "La2Ni2GeSi", "space_group": "P-6m2", "property": "relaxed structure and formation energy", "method": {"name": "r²SCAN", "program": "dft", "known_error": "On alloys and other crystals with few anions or none in our tests, it missed measured formation enthalpies by 0.05 eV per atom and volumes by 1.5% on average. Its competing phases and elements may have used any of our builds. Put on one zero, their energies agreed within 0.13 meV per atom in nine of ten, but about one magnetic run in fifty ended in another state."}, "notes": ["A learned potential took the relaxation's first steps, and DFT finished it. No distortion of lower symmetry was looked for, except any that an order of spins or orbitals brings, so the crystal may be unstable against one.", "The hull is built from a list of measured and predicted phases of these elements, in the same method. Most of those were relaxed by a learned potential and then loosely by DFT, which in a few left the potential's cell as it was.", "In our tests the cohesive energies of 22 transition metals missed by 0.4 eV per atom on average, and a compound carries its elements' errors in proportion.", "The states at the Fermi level are averaged over about 0.1 eV.", "A label such as Ni1 counts that element's sites, in the structure's order.", "Our list of phases has no other structure of this formula, so none was compared."], "structure": {"cell": {"a": 4.085, "c": 8.692}, "sites": [["La", "2g", 0, 0, 0.2475], ["Ni", "1c", "1/3", "2/3", 0], ["Ni", "1f", "2/3", "1/3", 0.5], ["Ge", "1d", "1/3", "2/3", 0.5], ["Si", "1e", "2/3", "1/3", 0]], "relaxed_in": "r²SCAN", "before_relaxation": {"source": "a calculated one from the Open Quantum Materials Database", "space_group": "P-6m2", "cell": {"a": 4.129, "c": 8.518}, "sites": [["La", "2g", 0, 0, 0.2471], ["Ni", "1c", "1/3", "2/3", 0], ["Ni", "1f", "2/3", "1/3", 0.5], ["Ge", "1d", "1/3", "2/3", 0.5], ["Si", "1e", "2/3", "1/3", 0]]}}, "values": {"formation_energy_eV_per_atom": -0.735, "energy_above_hull_meV_per_atom": 46, "cohesive_energy_eV_per_atom": 5.02, "band_gap_eV": 0.0, "states_at_fermi_level_per_eV_per_atom": 0.98, "unenhanced_sommerfeld_coefficient_mJ_per_K2_per_mol_of_atoms": 2.31, "density_g_per_cm3": 6.56, "volume_Å3_per_atom": 20.93, "magnetic_order": "none", "dimensions_of_bonding": 3, "is_polar": false, "nearest_neighbours_Å": {"Ni–Ge": 2.36, "Ni–Si": 2.36, "La–Si": 3.19}, "neighbours": {"La": "3 Si at 3.19 Å, 6 Ni (3 at 3.19 and 3 at 3.22 Å) and 3 Ge at 3.22 Å", "Ni1": "3 Si at 2.36 Å and 6 La at 3.19 Å", "Ni2": "3 Ge at 2.36 Å and 6 La at 3.22 Å", "Ge": "3 Ni at 2.36 Å and 6 La at 3.22 Å", "Si": "3 Ni at 2.36 Å and 6 La at 3.19 Å"}, "lowest_mixture_of_other_formulas": [{"formula": "LaNi2Si", "space_group": "R-3m", "share_of_atoms": 0.381, "formation_energy_eV_per_atom": -0.661}, {"formula": "La4Ge3", "space_group": "I-43d", "share_of_atoms": 0.333, "formation_energy_eV_per_atom": -0.974, "structure_is_by_analogy": true}, {"formula": "LaNi5Si3", "space_group": "Cmcm", "share_of_atoms": 0.214, "formation_energy_eV_per_atom": -0.698, "structure_is_from": "Alexandria"}, {"formula": "LaNiGe", "space_group": "I4_1md", "share_of_atoms": 0.071, "formation_energy_eV_per_atom": -0.765, "structure_is_by_analogy": true}], "energy_above_that_mixture_meV_per_atom": 46}, "notes_on_the_results": {"notes": ["The formation energy is relative to double hcp La, ferromagnetic fcc Ni, diamond Ge and diamond Si.", "No lower state came from starting with parallel or opposed spins. The first, coarse run had moments, which died in the relaxation."]}, "run_times": {"relaxation_and_ground_state": ["The learned potential PET-OMat, first guess at the structure, which DFT may not use (6 atoms): 11 s on 4 vCPUs (AMD EPYC).", "r²SCAN single point, 12 runs: from 8 s (6 atoms, 324 k-points, light settings) to 26 s (12 atoms, 162 k-points, spin-polarised, light settings) on 4 vCPUs (AMD EPYC), summing to 3.2 min.", "r²SCAN single point, 4 runs (12 atoms, 200 k-points, spin-polarised, light settings): 13 to 19 s each on 16 vCPUs (AMD EPYC), summing to 63 s.", "r²SCAN relaxation, 2 runs (6 atoms, 405 k-points, spin-polarised, 5 steps): 16 to 17 s each on 16 vCPUs (AMD EPYC).", "r²SCAN single point with band energies (6 atoms, 500 k-points, bands at 158 k-points): 21 s on 4 vCPUs (AMD EPYC).", "Together these used 41 vCPU-minutes."]}}